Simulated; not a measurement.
{"formula": "Zn3MnSe4", "space_group": "P-43m", "property": "relaxed structure and formation energy", "method": {"name": "r²SCAN", "program": "dft", "known_error": "On compounds other than oxides and halides in our tests, it missed measured formation enthalpies by 0.06 eV per atom and volumes by 1.6% on average. Its competing phases and elements may have used any of our builds. Put on one zero, their energies agreed within 0.13 meV per atom in nine of ten, but about one magnetic run in fifty ended in another state."}, "notes": ["A learned potential took the relaxation's first steps, and DFT finished it. No distortion of lower symmetry was looked for, except any that an order of spins or orbitals brings, so the crystal may be unstable against one.", "The hull is built from a list of measured and predicted phases of these elements, in the same method. Most of those were relaxed by a learned potential and then loosely by DFT, which in a few left the potential's cell as it was.", "In our tests the cohesive energies of 22 transition metals missed by 0.4 eV per atom on average, and a compound carries its elements' errors in proportion.", "The formation energy is relative to hcp Zn, antiferromagnetic δ-Mn (lower in r²SCAN than its usual form) and trigonal Se.", "Its gap is called direct or indirect in the zone of the magnetic cell, which is twice as large as the crystal's primitive cell and folds its bands.", "r²SCAN can choose the wrong magnetic order, or give one to a crystal that really has none."], "caution": "Some of these results are doubtful; see the notes after them.", "structure": {"cell": {"a": 5.735}, "sites": [["Zn", "3c", 0, 0.5, 0.5], ["Mn", "1b", 0.5, 0.5, 0.5], ["Se", "4e", 0.2447, 0.2447, 0.2447]], "relaxed_in": "r²SCAN", "before_relaxation": {"source": "a calculated one from the Alexandria database", "space_group": "P-43m", "cell": {"a": 5.786}, "sites": [["Zn", "3c", 0, 0.5, 0.5], ["Mn", "1b", 0.5, 0.5, 0.5], ["Se", "4e", 0.2452, 0.2452, 0.2452]]}}, "values": {"formation_energy_eV_per_atom": -0.751, "energy_above_hull_meV_per_atom": 123, "cohesive_energy_eV_per_atom": 2.97, "band_gap_eV": 1.78, "gap_is_direct": true, "least_direct_gap_eV": 1.78, "density_g_per_cm3": 4.99, "volume_Å3_per_atom": 23.58, "magnetic_order": "antiferromagnetic", "kind_of_order_is_decided_in_this_method": true, "net_moment_μB_per_formula_unit": 0.0, "dimensions_of_bonding": 3, "is_polar": false, "nearest_neighbours_Å": {"Zn–Se": 2.5, "Mn–Se": 2.54}, "neighbours": {"Zn": "4 Se at 2.50 Å and 2 Mn at 2.87 Å [ZnSe₄ tetrahedron]", "Mn": "4 Se at 2.54 Å and 6 Zn at 2.87 Å [MnSe₄ tetrahedron]", "Se": "3 Zn at 2.50 Å and 1 Mn at 2.54 Å"}, "lowest_mixture_of_other_formulas": [{"formula": "ZnSe", "space_group": "F-43m", "share_of_atoms": 0.75, "formation_energy_eV_per_atom": -0.851, "structure_is_from": "the Materials Project"}, {"formula": "MnSe", "space_group": "F-43m", "share_of_atoms": 0.25, "formation_energy_eV_per_atom": -0.94, "structure_is_from": "the Materials Project"}], "energy_above_that_mixture_meV_per_atom": 123}, "notes_on_the_results": {"notes": ["Through its 4 Se, Zn shares edges with 2 Mn, and corners with 8 Zn (Zn–Se–Zn 108°). Through its 4 Se, Mn shares edges with 6 Zn.", "Another structure of this formula, one built by analogy with a form of MgZn₃Se₄, in space group I-42m, lies 110 meV per atom below the crystal. That structure has a formation energy of −0.861 eV per atom and 23.4 Å³ per atom, and is listed with 8 atoms in its primitive cell. On its own mesh of k-points, that structure's gap is 1.5 eV in r²SCAN (a full calculation may find another magnetic order, and a gap that differs by about 1 eV).", "The MnSe in the mixture lies 40 meV per atom below its usual form, which is in space group Fm-3m (COD 1541251).", "Without a U, the gap in r²SCAN of a compound with moments on an open d shell can be several times too narrow."]}, "run_times": {"relaxation_and_ground_state": ["The learned potential PET-OMat, first guess at the structure, which DFT may not use (8 atoms): 11 s on 4 vCPUs (AMD EPYC).", "r²SCAN single point, 7 runs (spin-polarised): from 9 s (8 atoms, 54 k-points) to 20 s (8 atoms, 256 k-points) on 4 vCPUs (AMD EPYC), summing to 1.8 min.", "r²SCAN single point (16 atoms, 128 k-points, spin-polarised): 18 s on 16 vCPUs (Intel Xeon).", "r²SCAN relaxation (8 atoms, 54 k-points, spin-polarised, 5 steps): 15 s on 4 vCPUs (AMD EPYC).", "r²SCAN single point with band energies, 2 runs (16 atoms, 128 k-points, spin-polarised): 10 s (bands at 3 k-points) and 25 s (bands at 42 k-points) on 16 vCPUs (AMD EPYC).", "Together these used 23 vCPU-minutes."]}}